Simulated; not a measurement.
{"formula": "ScSnMoO6", "space_group": "P4_2nm", "property": "electronic permittivity and Born charges", "method": {"name": "HSE06 perturbation theory, with the ions held, on the structure from r²SCAN+U (U = 2.7 eV on Mo), in its magnetic order", "program": "dft", "known_error": "In our tests of HSE06 on 15 magnetic insulators, beside four in which it gave no value or didn't finish, the electronic permittivity was typically 6% from the measured one, and no crystal's mean error was much over 10%, except in two compounds of Eu, whose values were 20 and 51% too high, but no tested crystal had a moment on a 4d or 5d metal."}, "notes": ["The indices and the reflectance, at normal incidence, hold well below the gap and above the vibrations, and the polarisability is by Clausius and Mossotti's relation. A single permittivity is a mean over directions, and the single index and the reflectance follow from the mean electronic permittivity. The principal indices are listed lowest first, and the birefringence is their spread.", "Tensors have x along a and y in the plane of a and b, and a Born tensor is that of the atom at its site's listed position, with a row for each direction of the field. An element's sites are numbered in the structure's order.", "The structure's stability wasn't tested in HSE06.", "The values leave out spin–orbit coupling.", "The remaining notes are on the crystal's structure and ground state.", "The gap in r²SCAN+U may be too narrow, but a U on Mo or W can also open a gap in a crystal that is really a metal.", "r²SCAN+U can choose the wrong magnetic order, or give one to a crystal that really has none.", "A U can give moments to a compound with one d electron that really has none, as it does the metal SrVO₃, and VO₂, whose ions really pair."], "values": {"electronic_permittivity": 4.92, "refractive_index": 2.22, "principal_refractive_indices": [2.176, 2.176, 2.299], "birefringence": 0.123, "reflectance_below_the_gap": 0.143, "electronic_polarisability_Å3_per_formula_unit": 14.3, "electronic_permittivity_tensor": [[4.73, 0, 0], [0, 4.73, 0], [0, 0, 5.29]], "born_charges_e": [{"site": "Sc", "mean": 4.32, "tensor": [[4.23, -0.45, 0], [-0.45, 4.23, 0], [0, 0, 4.5]]}, {"site": "Sn", "mean": 4.81, "tensor": [[4.74, -0.24, 0], [-0.24, 4.74, 0], [0, 0, 4.95]]}, {"site": "Mo", "mean": 6.81, "tensor": [[6.64, -1.53, 0], [-1.53, 6.64, 0], [0, 0, 7.16]]}, {"site": "O1", "mean": -2.54, "tensor": [[-2.32, -0.94, 0.69], [-0.94, -2.32, 0.69], [0.67, 0.67, -2.99]]}, {"site": "O2", "mean": -2.57, "tensor": [[-2.26, -0.87, -0.48], [-0.87, -2.26, -0.48], [-0.64, -0.64, -3.18]]}, {"site": "O3", "mean": -2.86, "tensor": [[-3.23, -1.92, 0.15], [-1.92, -3.23, 0.15], [0.08, 0.08, -2.14]]}]}, "structure": {"cell": {"a": 4.71, "c": 9.556}, "sites": [["Sc", "2a", 0, 0, 0], ["Sn", "2a", 0, 0, 0.3368], ["Mo", "2a", 0, 0, 0.6691], ["O", "4c", 0.1894, 0.1894, 0.5093], ["O", "4c", 0.1943, 0.1943, 0.8312], ["O", "4c", 0.2106, 0.2106, 0.1744]], "relaxed_in": "r²SCAN+U (U = 2.7 eV on Mo)", "starting_structure": "a calculated one from the Alexandria database"}, "ground_state": {"method": "r²SCAN+U", "program": "dft", "energy_above_hull_meV_per_atom": 28, "magnetic_order": "antiferromagnetic"}, "run_times": {"this_property": ["HSE06 single point (18 atoms, 18 k-points, spin-polarised): 2.0 min on 16 vCPUs (Intel Xeon).", "HSE06 DFPT permittivity and Born charges with their ground state (18 atoms, 18 k-points, spin-polarised): 13 min on 16 vCPUs (Intel Xeon).", "Together these used 3.9 vCPU-hours."]}}